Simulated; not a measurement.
{"formula": "Y2Co5Ge4", "space_group": "Fmmm", "property": "magnetic ground state among collinear orders", "method": {"name": "r²SCAN", "program": "dft", "known_error": "On metals of V to Ni other than oxides and halides in our tests, it told rightly whether a magnet has a net moment or is an antiferromagnet in 82 of 96, made strong magnets' net moments 14% too large on average, and gave moments to 13 of 22 that have no magnetic order. Its competing phases and elements may have used any of our builds. Put on one zero, their energies agreed within 0.13 meV per atom in nine of ten, but about one magnetic run in fifty ended in another state."}, "notes": ["The moments are spins alone, and a site's is that within a sphere whose radius is about 0.4 of its atom's shortest bond.", "A label such as Co1 counts that element's sites, in the structure's order.", "r²SCAN puts the magnetic metals Cr, Fe and Co too low in energy beside many of their compounds, so one that has been made can seem unstable, most of all where that element is among its competing phases.", "Plain r²SCAN's moments in the antiferromagnetic metals that we tested were about right where the measured ones are large, but 1 to 2 μB too high where those are about 2 μB or less. Plain r²SCAN also gives moments, small or large, to many metals that have no magnetic order."], "caution": "Some of these results are doubtful; see the notes after them.", "values": {"magnetic_order": "antiferromagnetic", "kind_of_order_is_decided_in_this_method": false, "net_moment_μB_per_formula_unit": 0.0, "site_moments_μB": {"Co1": [1.03, -1.03], "Co2": [1.54, -1.54, 1.42, -1.42], "Co3": [0.86, -0.86]}, "list_of_orders": [{"order": "parallel spins", "energy_meV_per_magnetic_atom": 0}, {"order": "the ground state's order (spins opposed in half of the Co1–Co2 pairs at 2.73 Å, all of the Co3–Co3 pairs at 2.75 Å, none of the Co2–Co3 pairs at 3.34 Å and all of the Co2–Co2 pairs at 4.70 Å)", "energy_meV_per_magnetic_atom": 2.6}, {"order": "spins opposed in half of the Co1–Co2 pairs at 2.73 Å, all of the Co3–Co3 pairs at 2.75 Å, half of the Co2–Co3 pairs at 3.34 Å and all of the Co2–Co2 pairs at 4.70 Å", "energy_meV_per_magnetic_atom": 8.2}, {"order": "spins opposed in all of the Co1–Co2 pairs at 2.73 Å, none of the Co3–Co3 pairs at 2.75 Å, none of the Co2–Co3 pairs at 3.34 Å and none of the Co2–Co2 pairs at 4.70 Å", "energy_meV_per_magnetic_atom": 11.9}]}, "structure": {"cell": {"a": 5.469, "b": 9.454, "c": 13.368}, "sites": [["Y", "8i", 0, 0, 0.3654], ["Co", "4a", 0, 0, 0], ["Co", "8e", 0.25, 0.25, 0], ["Co", "8f", 0.25, 0.25, 0.25], ["Ge", "16m", 0, 0.1472, 0.1349]], "relaxed_in": "r²SCAN", "starting_structure": "a calculated one from the Alexandria database"}, "ground_state": {"method": "r²SCAN", "program": "dft", "energy_above_hull_meV_per_atom": 139}, "notes_on_the_results": {"notes": ["By their coarse meshes of k-points, the list's energies can be several meV off.", "The magnetic order is undecided, since the lowest states are too close to rank with confidence. One of them has a net moment of 0.6 μB per formula unit, and the values are for another. Spins are opposed in half of the Co1–Co2 pairs at 2.73 Å and in all of the Co2–Co2 pairs at 2.73 Å. The spins form alternating (110) layers, 2.4 Å apart.", "This is the lowest state found from 17 collinear starts. The list's distances and energies, per Co, are from rougher runs with fewer k-points, on the structure relaxed from parallel spins. With the two compared states relaxed and with the full k-points, this state lies 1.9 meV per Co below parallel spins. The list leaves out further states, from +8.9 up."]}}